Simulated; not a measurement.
{"formula": "BaMg2BiSb", "space_group": "P3m1", "property": "refractive index and optical absorption", "method": {"name": "r²SCAN+rVV10 by independent particles, moved to HSE06's gap, without excitons, local fields, phonons or spin–orbit coupling", "program": "dft", "known_error": "In our tests on 54 crystals with direct gaps over 1.2 eV, it missed the refractive index measured below the gap by 3% on average, while Abbe numbers were about a quarter too high, and absorption near the edge was often only half the measured."}, "notes": ["The onsets share the error of HSE06's gap. In our tests on 56 compounds of Tl, Pb or Bi, HSE06 without spin–orbit coupling missed the measured gap by 0.5 eV on average, and was usually too wide.", "The remaining notes are on the crystal's structure and ground state.", "Without spin–orbit coupling, the gap in r²SCAN+rVV10 of a compound of Pb, Bi or Po can be far wider than the real one, as it is in PbTe and Bi₂Te₃.", "With spin–orbit coupling a gap in r²SCAN+rVV10 is usually too narrow, so it needn't be nearer the real one than the gap without."], "caution": "Some of these results are doubtful; see the notes after them.", "structure": {"cell": {"a": 4.817, "c": 8.196}, "sites": [["Ba", "1a", 0, 0, 0], ["Mg", "1b", "1/3", "2/3", 0.3712], ["Mg", "1c", "2/3", "1/3", 0.6168], ["Bi", "1b", "1/3", "2/3", 0.7319], ["Sb", "1c", "2/3", "1/3", 0.2647]], "relaxed_in": "r²SCAN+rVV10", "starting_structure": "a calculated one from the Open Quantum Materials Database"}, "values": {"refractive_index_at_long_wavelengths": 3.15, "electronic_permittivity": 9.89, "refractive_index_at_589_nm": 4.27, "refractive_index_at_589_nm_by_polarisation": {"across c": 4.13, "along c": 4.52}, "birefringence_at_long_wavelengths": 0.041, "birefringence_at_589_nm": 0.387, "abbe_number": null, "onset_of_direct_absorption_at_1_per_μm_eV": 1.68, "onset_above_band_gap_eV": 0.43, "onset_of_direct_absorption_at_10_per_μm_eV": 2.03, "direct_absorption_at_589_nm_per_μm": 17, "efficiency_of_an_ideal_solar_cell_0.5_μm_thick_by_direct_absorption_percent": 20.3}, "ground_state": {"method": "r²SCAN+rVV10", "program": "dft", "energy_above_hull_meV_per_atom": 2, "magnetic_order": "none"}, "notes_on_the_results": {"notes": ["Every transition is moved up by 0.06 eV, which makes the least direct gap 1.55 eV, as in HSE06. The band gap in HSE06 is 1.26 eV, and without phonons nothing is absorbed between the two.", "The transition across r²SCAN+rVV10's least direct gap, at Γ, is allowed: its Kane energy 2|p|²/m is 5.22 eV, as a mean over polarisations (7.8 across c and 0.00 along c). That is summed over the 2 transitions within about 0.03 eV of the lowest. Another strong transition lies only 0.11 eV higher, and isn't counted.", "The polarisations' onsets lie close together: their spread, from where one reaches 1 per μm to where all do, is 0.04 eV.", "Up to 9 eV, the mean ε₂, smoothed, has peaks of 15 at 3.0 eV and 16 at 4.5 eV.", "Light of 589 nm lies above the direct gap, so the index there is the real part of a complex one, which we haven't tested and which can change fast with the wavelength. The mean index rises by 0.1188 from 656 to 486 nm, for an Abbe number of 27.4, which doesn't count, since the crystal absorbs at or near those wavelengths.", "Sunlight (AM1.5G) offers 37.3 mA/cm² above the band gap of 1.26 eV, of which a film 500 nm thick on a mirror, with no reflection at its front, absorbs 23.3 by direct transitions. With only the radiative loss of a perfect absorber with that gap, a film's efficiency would be 20.3%.", "Spin–orbit coupling, which is left out, narrows the least direct gap by 0.50 eV, and may move the onsets by as much. A solar cell's efficiency could be far from this one."]}, "run_times": {"this_property": ["HSE06 single point with band energies (5 atoms, 144 k-points, bands at 2 k-points): 24 s on 16 vCPUs (AMD EPYC).", "r²SCAN+rVV10 single point with independent-particle optics, 2 runs (5 atoms, 144 k-points): 17 s (1 k-point for the optics, 14 empty bands) and 2.9 min (35 empty bands) on 4 vCPUs (AMD EPYC).", "Together these used 19 vCPU-minutes."]}}